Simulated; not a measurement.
{"step": "Al(C2H5)3Cl* → Al(C2H5)3* + Cl*", "face": "θ-CuAl₂(101)", "about": "Part of a network of reactions for the thermal atomic layer deposition of CuAl2 on itself. The slab was cut from the crystal at rev-vdW-DF2's lattice (a = 6.044, c = 4.870 Å), and is 6.3 Å thick, with its lowest 42% of atoms held and Al and Cu outermost. In rev-vdW-DF2 its surface energy is 20% above that of the lowest face that was tried, (001), at chemical potentials midway between those of the film's equilibria with its two neighbouring solids. By rev-vdW-DF2's static energies this ending would take up more Al even at the film's Al-poor limit, so a lone fragment here binds to a face that would probably be partly covered. The film is taken to be this form of the crystal, though it may grow in another, or be amorphous.", "method": "Plane-wave PAW DFT in our DFT code. rev-vdW-DF2 made the structures and vibrations, from starts that learned potentials proposed, and r²SCAN+rVV10, optB88-vdW and RPBE are single points on those structures. optB88-vdW is close kin to rev-vdW-DF2, so their agreement shows little, and RPBE has no dispersion, so it binds large fragments too weakly. A star marks what is adsorbed. Each fragment is alone in its cell on a clean face, where a film that grows is crowded and rough. Energies are electronic, with no zero-point energy unless they say so. The slab is Al48Cu24, with its lowest 30 atoms held, in a cell of 1.41 nm² by 27.5 Å, with a dipole correction. Its k-mesh is 2×2 shifted for structures and 3×3 shifted for energies, which are extrapolated from a Gaussian smearing of 0.2 eV. Each energy had a search for lower electronic states. rev-vdW-DF2's also tested for a magnet, and the other methods have spin only where it found one. Wavenumbers are with the slab held still, so by the reduced mass the stretch of a bond to one of its atoms is too low, by up to about half where that atom is much the lighter. Reactants and products are each at their lowest found, and apart, from runs that aren't among those timed here. For a metal complex that any cycle doses, a whole silane, H2, O2, O3 and N2O, that is only among the forms in which it lands from the gas. Atoms count as bonded within 1.22 times the sum of their covalent radii plus 0.1 Å, and hollows of different stacking aren't told apart.", "search": "The learned potential PET-MAD began 18 scans and 40 guesses with the bonds half made, and refined the lowest, which it also tried at 24 other places. Another learned potential climbed from 32 copies of the lowest tops. DFT tried 4 of the lowest paths, and a lower one may exist. Moves between sites and conformers are taken to be faster than the step. One calculator jumped between all these structures, which is the likely cause of any warning on its trajectory's energy.", "known_errors": ["Against 15 barriers of small molecules on Ru, Rh, Ir and NiAl, derived from measurements (three are those of functionals that match molecular beams, one of them RPBE), the mean absolute error was 0.41 eV (46% of the mean size) in rev-vdW-DF2, 0.50 (55%) in r²SCAN+rVV10, 0.35 (39%) in optB88-vdW and 0.16 (18%) in RPBE. On average rev-vdW-DF2 put the 7 from the gas 0.56 eV (77%) too low, the 5 splittings on the surface 0.29 eV (31%) too low and the 3 recombinations 0.28 eV (22%) too high. In rev-vdW-DF2, 29 differences between them of over 0.2 eV (0.87 on average) were 58% off, and 86% had the right sign. So rev-vdW-DF2 missed our pass mark (0.2 eV and 25%, with differences under 50% off and 85% right in sign). RPBE met it. Trends between faces are barely tested. No measured case had a halogen, a precursor or a large ligand, or was on Mo or a silicide.", "In all 26 whole reactions that were checked against tabulated enthalpies (of metal halides, carbonyls and RuO₄), all four methods put the way from the gaseous precursor to the film too far uphill, by a mean 1.6 to 1.9 eV a molecule (47% to 57% of the mean size). Their spread doesn't show this error, and how it's shared among the steps is unknown.", "A random 162 steps were searched again on PET-MAD alone, about three times as hard and from another seed. In rev-vdW-DF2 its top was over 0.1 eV lower (about 14% of a typical barrier) in 24, and that much higher in 11. Only 10 of the lower ones were converged saddles that lead to the products, and those were at most 0.5 eV lower.", "As a test of the program alone, VASP made r²SCAN+rVV10 single points on the same structures for 1099 steps of smaller fragments without spin. Its barriers differed from our DFT code's by a mean 0.004 eV (0.6% of their mean size), and by at most 0.03."], "outcome": "On the lowest proposed path DFT couldn't converge this step's saddle, so the barrier is only an estimate, which may be too high or too low. The top is no stationary point: DFT relaxed it with its reacting coordinates held where PET-MAD's path was highest, and with springs on any other bond within the adsorbate that was about to part. ", "reaction_energy_eV": {"rev-vdW-DF2": -0.34, "r²SCAN+rVV10": -0.55, "optB88-vdW": -0.26, "RPBE": -0.14, "range": "0.41 eV, 127% of their mean size (0.29 eV without RPBE)", "signs": "agree"}, "in_rev-vdW-DF2": {"apart": {"Al(C2H5)3Cl*": "Cl to 1 Al", "Al(C2H5)3*": "Al to 1 Al and 1 Cu; C to 1 Al", "Cl*": "Cl to 1 Al and 1 Cu"}, "at_the_top": {"bonds_to_the_slab_Å": {"Cl23–Al(s)": [2.21]}, "own_bonds_Å": {"Al1–C2": 2.01, "C2–C5": 1.53, "Al1–C9": 1.98, "C9–C12": 1.54, "Al1–C16": 1.99, "C16–C19": 1.54}, "bader_charge_e": -0.88, "bader_charges_e": {"Al1": 2.21, "C2": -0.65, "C5": 0.03, "C9": -0.66, "C12": 0.04, "C16": -0.65, "C19": 0.03, "Cl23": -0.8}, "work_function_eV": {"clean": 4.6, "with_it": 4.68}, "largest_move_of_a_slab_atom_Å": 0.26, "wavenumbers_cm-1": "35i 28 28 34 41 60 71 77 95 99 111 119 123 133 191 196 219 244 258 278 326 461 528 534 594 619 639 874 893 901 926 934 937 978 979 994 1146 1168 1178 1202 1209 1216 1354 1358 1360 1361 1380 1393 1433 1441 1441 1445 1455 1457 2848 2852 2883 2890 2896 2908 2919 2927 2942 2943 2958 2967 2974 2975 2986", "structure_Å": "Al1 0.00 0.00 3.31; C2 -1.70 0.89 2.72; H3 -2.50 0.22 3.10; H4 -1.80 0.85 1.62; C5 -1.96 2.32 3.20; H6 -1.86 2.42 4.30; H7 -2.98 2.68 2.95; H8 -1.25 3.04 2.76; C9 1.25 1.07 4.42; H10 2.10 0.43 4.73; H11 0.70 1.29 5.35; C12 1.77 2.38 3.82; H13 2.41 2.93 4.52; H14 0.95 3.06 3.53; H15 2.37 2.21 2.91; C16 -0.07 -1.99 3.24; H17 0.76 -2.41 3.83; H18 0.14 -2.30 2.20; C19 -1.41 -2.60 3.69; H20 -1.66 -2.33 4.72; H21 -1.40 -3.70 3.64; H22 -2.24 -2.26 3.05; Cl23 2.56 -0.54 1.80; Al(s) 1.98 0.38 -0.12"}}, "run_times": ["a search for a fragment's poses with the learned potential PET-MAD (95 atoms): 753 s on 16 vCPUs (AMD EPYC).", "a search for a step's saddles with the learned potential PET-MAD (95 atoms): 1,551 s on 16 vCPUs (AMD EPYC).", "rev-vdW-DF2 search for a saddle and its ends in our DFT code, with the learned potential PET-MAD choosing the steps (95 atoms): 1,357 s on 16 vCPUs (Intel Xeon).", "rev-vdW-DF2 relaxation of a slab in our DFT code (72 atoms): 53 s on 16 vCPUs (Intel Xeon).", "rev-vdW-DF2 single point on a slab in our DFT code, with a search for lower electronic states, 3 runs (72 to 95 atoms): 17 to 375 s each on 16 vCPUs (AMD EPYC, Intel Xeon).", "r²SCAN+rVV10 single point on a slab in our DFT code, with a search for lower electronic states, 2 runs (72 to 95 atoms): 266 to 462 s each on 16 vCPUs (Intel Xeon).", "optB88-vdW single point on a slab in our DFT code, with a search for lower electronic states, 2 runs (72 to 95 atoms): 40 to 112 s each on 16 vCPUs (AMD EPYC, Intel Xeon).", "RPBE single point on a slab in our DFT code, with a search for lower electronic states, 2 runs (72 to 95 atoms): 37 to 45 s each on 16 vCPUs (AMD EPYC).", "searches for saddles and their ends with a learned potential, and not DFT (95 atoms): 18 s on one shared H100.", "rev-vdW-DF2 force constants of an adsorbate by finite differences in our DFT code, 4 runs (95 atoms): 530 to 767 s each on 16 vCPUs (AMD EPYC, Intel Xeon)."]}